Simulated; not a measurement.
{"formula": "MgFeRuP2", "space_group": "I-4m2", "property": "magnetic ordering temperature, exchange couplings and magnons", "method": {"name": "r²SCAN linear response, with a classical Monte Carlo", "program": "The DFT code and UppASD 6.0.2"}, "notes": ["The spins are turned slightly, with all the electrons free to relax, and the energy is mapped on E = −Σ J e·e over pairs of unit vectors, so a positive J favours parallel spins.", "The Curie–Weiss temperature is much rougher than an ordering temperature, and can have the wrong sign where couplings compete.", "A coupling's neighbours are the number of such pairs that an atom of its first site has, on average.", "The remaining notes are on the crystal's structure and ground state.", "r²SCAN puts the magnetic metals Cr, Fe and Co too low in energy beside many of their compounds, so one that has been made can seem unstable, most of all where that element is among its competing phases.", "r²SCAN can give a metal moments that are too large, or that the real one lacks, and can choose the wrong order."], "caution": "Some of these results are doubtful; see the notes after them.", "structure": {"cell": {"a": 3.918, "c": 9.083}, "sites": [["Mg", "2a", 0, 0, 0], ["Fe", "2c", 0, 0.5, 0.25], ["Ru", "2d", 0, 0.5, 0.75], ["P", "4e", 0, 0, 0.3764]], "relaxed_in": "r²SCAN", "starting_structure": "a calculated one from the Alexandria database"}, "values": {"neel_temperature_K": 152, "mean_field_temperature_K": 255, "curie_weiss_temperature_K": -306, "model_keeps_the_order": true, "magnon_bandwidth_meV": 185, "fastest_magnon_speed_km_per_s": 110, "mean_spins_with_what_they_induce_μB": {"Fe": 0.96}, "chief_couplings": [{"pair": "Fe–Fe", "distance_Å": 3.92, "neighbours": 2, "spins": "opposed", "J_meV": -9.0}, {"pair": "Fe–Fe", "distance_Å": 3.92, "neighbours": 2, "spins": "parallel", "J_meV": -5.4}, {"pair": "Fe–Fe", "distance_Å": 5.32, "neighbours": 4, "spins": "parallel", "J_meV": 0.7}, {"pair": "Fe–Fe", "distance_Å": 5.32, "neighbours": 4, "spins": "opposed", "J_meV": 0.4}, {"pair": "Fe–Fe", "distance_Å": 5.54, "neighbours": 4, "spins": "opposed", "J_meV": -15.6}, {"pair": "Fe–Fe", "distance_Å": 7.68, "neighbours": 8, "spins": "half opposed", "J_meV": 1.2}, {"pair": "Fe–Fe", "distance_Å": 7.68, "neighbours": 8, "spins": "half opposed", "J_meV": 0.7}, {"pair": "Fe–Fe", "distance_Å": 7.84, "neighbours": 2, "spins": "parallel", "J_meV": -1.4}, {"pair": "Fe–Fe", "distance_Å": 7.84, "neighbours": 2, "spins": "parallel", "J_meV": 0.4}, {"pair": "Fe–Fe", "distance_Å": 8.76, "neighbours": 4, "spins": "opposed", "J_meV": 1.1}, {"pair": "Fe–Fe", "distance_Å": 8.76, "neighbours": 4, "spins": "parallel", "J_meV": -0.4}]}, "ground_state": {"method": "r²SCAN", "program": "dft", "energy_above_hull_meV_per_atom": 78, "magnetic_order": "antiferromagnetic"}, "notes_on_the_results": {"notes": ["The state that began with all its spins parallel has lost its moments, and lies 21 meV per spin above this order in r²SCAN, which is far less than parallel spins do in the model. So its spins don't follow the model, and none of these values can be relied on.", "In this calculation it is a metal.", "All of one atom's couplings add up to: Fe +67.6 meV. In such a sum each counts as positive where it favours this order. The model fades them out between 12 and 24 Å, and each sum is of the faded ones, though the chief couplings are given whole. Pairs that the crystal's symmetry relates have different couplings in this order, which no Heisenberg model on a rigid lattice would give. The couplings are therefore averaged, and then add up to: Fe +65.9 meV. In the model, parallel spins lie 73 meV per spin above this order, with the structure held.", "In the model this order is stable against every small turn, so no spiral, canting or other order lies lower. That is for the averaged couplings. With those that were calculated, a small turn lowers this order's energy.", "Moments this small change their size as they turn, which the model leaves out, so the temperatures may be wrong by a factor of two or more. Couplings that oppose this order cancel 37% of those that favour it. The Monte Carlo's figure is sensitive to errors in that share.", "The magnons are from linear spin-wave theory without anisotropy. The long waves' speed in the slowest direction couldn't be settled. The higher magnons would be broadened by the electrons' spin flips. The model holds these small moments at a fixed size, so its magnons may be far off.", "The response is on a k-mesh of 735 points, with a smearing of 0.1 eV.", "A metal's distant couplings converge slowly. In our test on 142 metals of up to 16 atoms, by the force theorem, a k-mesh 1.5 times as fine, with the couplings faded out by 36 Å, changed the mean-field temperature by a median 1%. It changed those stiffnesses and magnon speeds that we would give as values by a median 3%, and one in ten by over 14%, and it reversed the order's stability against small turns in 9 of the metals."]}, "run_times": {"this_property": ["r²SCAN single point (10 atoms, 108 k-points, spin-polarised, light settings): 16 s on 4 vCPUs (AMD EPYC).", "r²SCAN single point with exchange couplings (10 atoms, 735 k-points, spin-polarised): 5.7 min on 16 vCPUs (Intel Xeon).", "UppASD, classical Heisenberg Monte Carlo temperature scan with the model's ground state and spin waves (2 spins and 824 couplings per cell, supercells of some thousands of spins): 8.2 min on 2 vCPUs (AMD EPYC).", "Together these used 1.8 vCPU-hours."]}}